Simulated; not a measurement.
{"formula": "Cd2SnAs4", "space_group": "Pnma", "property": "relaxed structure and formation energy", "method": {"name": "r²SCAN+rVV10", "program": "dft", "known_error": "On compounds with a large volume per atom in our tests, it missed measured formation enthalpies by 0.06 eV per atom and volumes by 1.7% on average. Its competing phases and elements may have used any of our builds. Put on one zero, their energies agreed within 0.13 meV per atom in nine of ten, but about one magnetic run in fifty ended in another state."}, "notes": ["A learned potential took the relaxation's first steps, and DFT finished it. No distortion of lower symmetry was looked for, except any that an order of spins or orbitals brings, so the crystal may be unstable against one.", "The values with spin–orbit coupling rest on a further run, with no atom moved. All the others leave it out.", "The hull is built from a list of measured and predicted phases of these elements, in the same method. Most of those were relaxed by a learned potential and then loosely by DFT, which in a few left the potential's cell as it was.", "A label such as As1 counts that element's sites, in the structure's order.", "Our list of phases has no other structure of this formula, so none was compared."], "caution": "Some of these results are doubtful; see the notes after them.", "structure": {"cell": {"a": 7.297, "b": 7.704, "c": 12.842}, "sites": [["Cd", "8d", 0.086, 0.0305, 0.1279], ["Sn", "4c", 0.4211, 0.25, 0.9152], ["As", "4c", 0.0731, 0.25, 0.961], ["As", "4c", 0.1136, 0.25, 0.4092], ["As", "8d", 0.0575, 0.523, 0.681]], "relaxed_in": "r²SCAN+rVV10", "before_relaxation": {"source": "a guess, made by putting other elements into another crystal's structure, and relaxing or resizing it with learned potentials", "space_group": "Pnma", "cell": {"a": 7.386, "b": 7.723, "c": 12.884}, "sites": [["Cd", "8d", 0.0894, 0.02, 0.128], ["Sn", "4c", 0.4201, 0.25, 0.9179], ["As", "4c", 0.0766, 0.25, 0.9672], ["As", "4c", 0.108, 0.25, 0.4065], ["As", "8d", 0.0568, 0.5178, 0.6818]]}}, "values": {"formation_energy_eV_per_atom": -0.145, "energy_above_hull_meV_per_atom": 15, "cohesive_energy_eV_per_atom": 2.77, "band_gap_eV": 0.44, "gap_is_direct": false, "least_direct_gap_eV": 0.5, "density_g_per_cm3": 5.92, "volume_Å3_per_atom": 25.78, "magnetic_order": "none", "formation_energy_with_spin_orbit_eV_per_atom": -0.144, "band_gap_with_spin_orbit_eV": 0.44, "least_direct_gap_with_spin_orbit_eV": 0.49, "dimensions_of_bonding": 3, "is_polar": false, "nearest_neighbours_Å": {"As–As": 2.44, "Sn–As": 2.61, "Cd–As": 2.67}, "neighbours": {"Cd": "4 As at 2.67 to 2.73 Å and 1 Cd at 3.38 Å [CdAs₄, with angles of 98 to 136°]", "Sn": "4 As (1 at 2.61, 2 at 2.63 and 1 at 2.66 Å) [SnAs₄ tetrahedron, angles 101 to 118°]", "As1": "1 Sn at 2.61 Å and 4 Cd (2 at 2.71 and 2 at 2.73 Å)", "As2": "2 As at 2.44 Å and 1 Sn at 2.66 Å", "As3": "1 As at 2.44 Å, 1 Sn at 2.63 Å and 2 Cd at 2.67 and 2.69 Å"}, "lowest_mixture_of_other_formulas": [{"formula": "CdSnAs2", "space_group": "I-42d", "share_of_atoms": 0.571, "formation_energy_eV_per_atom": -0.181, "structure_is_from": "the Materials Project"}, {"formula": "CdAs2", "space_group": "I4_122", "share_of_atoms": 0.429, "formation_energy_eV_per_atom": -0.132, "structure_is_from": "the Materials Project"}], "energy_above_that_mixture_meV_per_atom": 15}, "notes_on_the_results": {"notes": ["With a gap as narrow as this crystal's, r²SCAN+rVV10 can put the wrong valley lowest, as it does in Ge.", "Through its 4 As, Cd shares an edge with 1 Cd, and corners with 6 Cd (Cd–As–Cd 76 to 147°) and 4 Sn. Through its 4 As, Sn shares corners with 8 Cd.", "The formation energy is relative to hcp Cd, grey Sn and grey As.", "The relaxed crystal is itself among the listed phases, one built by analogy with a form of Cd₂GeAs₄.", "No moments survive from a start with parallel spins.", "The band gap is indirect, from a point near k = (0, 0.23, 0) to a point near k = (0, 0, 0.33). At their nearest, the two edges' k-points lie 0.25 Å⁻¹ apart. The least direct gap lies at a point near k = (0, 0, 0.29). Here k is in the reciprocal axes of the conventional cell.", "In r²SCAN+rVV10, a gap as narrow as this crystal's is often half the real one, or less."]}, "run_times": {"relaxation_and_ground_state": ["The learned potential PET-MAD, first guess at the structure, which DFT may not use (28 atoms): 18 s on 4 vCPUs (AMD EPYC).", "r²SCAN+rVV10 single point, 3 runs (28 atoms): from 19 s (18 k-points, spin-polarised) to 19 s (75 k-points) on 16 vCPUs (AMD EPYC), summing to 57 s.", "r²SCAN+rVV10 single point (28 atoms, 18 k-points): 27 s on 4 vCPUs (AMD EPYC).", "r²SCAN+rVV10 relaxation (28 atoms, 36 k-points, 9 steps): 44 s on 16 vCPUs (AMD EPYC).", "r²SCAN+rVV10 single point with band energies, 3 runs (28 atoms, 36 k-points): from 18 s (bands at 10 k-points) to 38 s (bands at 67 k-points) on 16 vCPUs (AMD EPYC), summing to 78 s.", "r²SCAN+rVV10+SOC single point with band energies (28 atoms, 18 k-points, bands at 15 k-points): 88 s on 16 vCPUs (AMD EPYC).", "Together these used 74 vCPU-minutes."]}}